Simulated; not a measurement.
{"property": "core-level binding energies and their shifts (XPS)", "surface": "bare anatase TiO₂(101)", "species": "NF3 (nitrogen trifluoride), after a reaction on the surface. It is split into NO (with O from the slab, with no bond to the surface) and 3 × F (bonded to the surface's Ti). Within the adsorbate 3 F–N bonds opened. Within the slab 2 Ti–O bonds opened.", "structure_from": "r²SCAN+rVV10 in our DFT code relaxed it, after a search with a learned potential. That search was for the whole adsorbate and met this product on the way, so other products may lie lower, and the barrier to it wasn't calculated. In that functional it lies at -4.71 eV from the clean slab and the free adsorbate.", "series": ["Core levels of the products of the adsorption of fluorinating gases on bare anatase TiO₂(101), changing the gas", "Core levels of the products of the adsorption of the compounds MF3 on bare anatase TiO₂(101), changing the central atom M", "Core levels of the products of the adsorption of NF3 on bare oxides, changing the oxide"], "slab": "The slab was cut from the bulk crystal, with 4 corrugated layers, of which the lowest is held. Its back is bare and relaxed. Here its cell has 96 O, 48 Ti, N and 3 F in all, on 1.16 nm², which makes 0.86 of the added species per nm².", "definition": "A binding energy is the energy that takes one electron out of that atom's core shell, with the other electrons relaxed and the nuclei held, as in the main line of an X-ray photoelectron spectrum (XPS). It counts from the clean face's vacuum level, with the substrate's own lines held where they are on the clean face, as spectra are aligned in practice. A measured spectrum counts from the sample's Fermi level, and so lies several eV lower, so it's the distances between the lines here, the substrate's included, that compare with one. A shift is this line less the other, so that a positive one is a higher binding energy. Its initial-state part is the change in the depth of the shell's Kohn–Sham level without a hole, and its final-state part is the rest, which is negative where the hole is better screened. Satellites, multiplets and vibrations are left out.", "method": "Plane-wave PAW DFT in VASP 6.6.1, in r²SCAN, HSE06 and PBEsol, all on that one structure, with a cutoff of 450 eV, real-space projectors, Gaussian smearing of 0.05 eV, the Γ point, and the Coulomb kernel cut off across the vacuum. The PAW files are O, Ti_sv, N_GW and F. Each energy is the difference of two self-consistent total energies, with and without the hole (ΔSCF). The hole is spherical and has no spin, and the rest of the core is frozen. The runs have no spin. The electron leaves the slab. Our own classical correction turns the thin slab, with a hole in every cell, into a thick solid with one hole. It treats the hole as a charge in a layered dielectric (after Komsa and Pasquarello, Phys. Rev. Lett. 110, 095505, 2013), whose permittivity is the slab's own answer to a field in r²SCAN. With a hole the bands' fillings are held, with few or no empty bands, so VASP's warnings of too few bands and of their order are expected. The energy is minimised until a step gains under 3 meV, or for at most 16 steps (twice, if those still gain over 30), in PBEsol from the ground state's orbitals, and then in each other functional from the last one's. That aims at the state which grows out of the ground state, though where the hole pulls an empty level down, electrons can drift into it. Charges are Bader's, from critic2, and count the hole's own. They're only a rough guide to a shift, since a hole makes its atom's basin swell, and the border between two atoms of one element moves easily. So a species' gain of Bader electrons overstates what the hole draws from the slab, most of all where its atom is bonded to the surface. A bond here is a distance within about 0.4 Å of the sum of two covalent radii.", "scale": "The calculation gives only differences, so each functional is made to match one measured line of each element, which no shift depends on: F 1s at 694.31 eV in HF gas (as given by Beach, 1985); N 1s at 405.52 eV in NH3 gas (as given by Jana and Herbert, 2023); Ti 2p3/2 at 453.8 eV from the Fermi level in titanium (as given by the X-Ray Data Booklet), with HSE06 made to match r²SCAN on TiCl4 gas instead; O 1s at 539.9 eV in H2O gas (as given by Ozaki et al., 2016). ", "known_errors": "Our lab check was on OH, water and small molecules on oxides, half of them on TiO₂. r²SCAN missed 14 measured shifts between two lines of one element in one sample by 0.30 eV on average, or 11% of their mean size (HSE06 by 0.31 eV and PBEsol by 0.29 eV), and by 1.1 at most, and had the right sign in 14 of the 14 of 0.2 eV or more. It missed 4 distances between lines of unlike elements by 0.34 eV on average, or 0.16% (HSE06 by 0.26 eV and PBEsol by 0.53 eV), and by 0.5 at most. That met our own marks. It had no case like this one, with such a species on this sort of substrate, so these values' errors may be larger. A transition metal's own line in a compound is less sure: r²SCAN missed 6 measured shifts of Ti, Cr, Fe and Co between gases by 0.45 eV on average, or 18% (HSE06 by 0.30 eV). The scale of Ti is set in a metallic crystal, and carries over to other materials less well. On such scales r²SCAN's binding energies of gases were off from measurements by -0.1 to +0.1 eV for Sn, -1.2 to -0.3 eV for Ti, -1.1 to -0.3 eV for Cr, +0.3 to +0.4 eV for Fe and +0.2 to +0.9 eV for Co (at most 0.3%), and no other element was tested. A distance between such a line and another element's has that error too, and shifts between like compounds should be surer. On the molecules by which we chose the PAW files, r²SCAN's shifts differed on average from those of all-electron PySCF, whose whole core relaxes, by 0.03 eV for F (3%; 8 molecules; 0.01 eV in the final-state part alone), 0.04 eV for N (1%; 8 molecules; 0.02 eV in the final-state part alone), 0.09 eV for Ti (3%; 3 molecules; 0.10 eV in the final-state part alone) and 0.03 eV for O (2%; 8 molecules; 0.05 eV in the final-state part alone). In tests on a few insulators and semiconductors, a line moved by 0.03 eV on average and 0.16 at most with the holes twice as far apart, at the same coverage (21 holes, in PBEsol); by 0.03 eV on average and 0.10 at most with a thicker slab (9 holes, in PBEsol); by 0.01 eV on average and 0.08 at most with a finer k-mesh (15 holes, in PBEsol); by 0.03 eV on average and 0.13 at most with a cutoff of 600 eV and exact projectors (9 holes, in r²SCAN). Between our thin slabs of one compound, the distance of the substrate's own lines from each other varies by up to about 0.4 eV (0.7 in SrTiO₃). No shift of a surface species from a free molecule was checked against measurements, and such a one also has the error of the face's vacuum level. The lines are for this coverage, and include the field of the species in the other cells. In three PBEsol tests outside metals, a quarter of the coverage moved a line by 0.14 to 0.37 eV, or 14 to 27% of the species' change to the vacuum level. A line also depends on its structure: bonds 0.02 Å shorter moved one molecule's Hf 4f by 0.22 eV.", "substrate": {"about": "Its own lines are of a hole on one atom near the clean slab's middle, which is only 6 Å under its outermost atoms, moved by their initial-state shifts to the mean of that element's atoms there.", "binding_energy_eV": {"Ti 2p3/2": {"r²SCAN": 463.4, "HSE06": 463.7, "PBEsol": 462.98}, "O 1s": {"r²SCAN": 535.58, "HSE06": 535.64, "PBEsol": 535.67}}, "electronic_permittivity_in_the_slab's_middle_in_r²SCAN": 5.4, "change_of_the_vacuum_level_from_the_clean_face's_in_r²SCAN_eV": -0.56}, "lines": [{"line": "F 1s", "atom": "F1", "which_is": "F, bonded to 2 Ti of the surface", "atoms_like_it_with_itself": 1, "bond_lengths_ang": {"surface Ti": [1.99, 2.12]}, "height_over_the_clean_face's_outermost_heavy_atom_ang": 0.0, "binding_energy_eV": {"r²SCAN": 690.53, "HSE06": 690.57, "PBEsol": 690.44}, "shifts": [{"from": "free NF3's F bonded to N", "eV": {"r²SCAN": -4.27, "HSE06": -4.28, "PBEsol": -4.33}, "initial-state_part_in_r²SCAN_eV": -1.8, "final-state_part_in_r²SCAN_eV": -2.47}], "in_r²SCAN": {"bader_charge_without_and_with_the_hole_e": [-0.7, -0.02], "species'_gain_of_bader_electrons_with_the_hole": 0.3, "correction_for_the_hole's_images_already_included_eV": 3.15}}, {"line": "N 1s", "atom": "N2", "which_is": "N, bonded to O of the surface", "atoms_like_it_with_itself": 1, "bond_lengths_ang": {"surface O": [1.08]}, "height_over_the_clean_face's_outermost_heavy_atom_ang": 2.0, "binding_energy_eV": {"r²SCAN": null, "HSE06": null, "PBEsol": null}}, {"line": "F 1s", "atom": "F3", "which_is": "F, bonded to Ti of the surface", "atoms_like_it_with_itself": 1, "bond_lengths_ang": {"surface Ti": [1.81]}, "height_over_the_clean_face's_outermost_heavy_atom_ang": 1.2, "binding_energy_eV": {"r²SCAN": 689.49, "HSE06": 689.53, "PBEsol": 689.47}, "shifts": [{"from": "free NF3's F bonded to N", "eV": {"r²SCAN": -5.3, "HSE06": -5.32, "PBEsol": -5.3}, "initial-state_part_in_r²SCAN_eV": -2.87, "final-state_part_in_r²SCAN_eV": -2.43}], "in_r²SCAN": {"bader_charge_without_and_with_the_hole_e": [-0.66, 0.03], "species'_gain_of_bader_electrons_with_the_hole": 0.3, "correction_for_the_hole's_images_already_included_eV": 3.26}}, {"line": "F 1s", "atom": "F4", "which_is": "F, bonded to Ti of the surface", "atoms_like_it_with_itself": 1, "bond_lengths_ang": {"surface Ti": [1.95]}, "height_over_the_clean_face's_outermost_heavy_atom_ang": 1.2, "doubt": "Its energy was slow to settle, probably as electrons drifted into a level that the hole pulls down. So every functional's value may include some or all of that transfer, and a measured line may be split, or lie higher. ", "binding_energy_eV": {"r²SCAN": 689.79, "HSE06": 689.83, "PBEsol": 689.8}, "shifts": [{"from": "free NF3's F bonded to N", "eV": {"r²SCAN": -5.0, "HSE06": -5.02, "PBEsol": -4.97}, "initial-state_part_in_r²SCAN_eV": -2.13, "final-state_part_in_r²SCAN_eV": -2.87}], "in_r²SCAN": {"bader_charge_without_and_with_the_hole_e": [-0.6, 0.02], "species'_gain_of_bader_electrons_with_the_hole": 0.37, "correction_for_the_hole's_images_already_included_eV": 3.29}}, {"line": "Ti 2p3/2", "atom": "Ti5", "which_is": "surface Ti bonded to 4 O, and to 2 F of the species", "atoms_like_it_with_itself": 1, "bond_lengths_ang": {"O": [1.87, 1.87, 1.93, 1.97], "species F": [1.95, 2.12]}, "height_over_the_clean_face's_outermost_heavy_atom_ang": -0.8, "binding_energy_eV": {"r²SCAN": 463.85, "HSE06": 464.18, "PBEsol": 463.41}, "shifts": [{"from": "the substrate's own line", "eV": {"r²SCAN": 0.46, "HSE06": 0.48, "PBEsol": 0.43}, "initial-state_part_in_r²SCAN_eV": 0.29, "final-state_part_in_r²SCAN_eV": 0.17}], "in_r²SCAN": {"bader_charge_without_and_with_the_hole_e": [2.35, 2.15], "correction_for_the_hole's_images_already_included_eV": 3.01}}, {"line": "O 1s", "atom": "O6", "which_is": "surface O bonded to N of the species", "atoms_like_it_with_itself": 1, "bond_lengths_ang": {"species N": [1.08]}, "height_over_the_clean_face's_outermost_heavy_atom_ang": 2.0, "binding_energy_eV": {"r²SCAN": null, "HSE06": null, "PBEsol": null}}, {"line": "Ti 2p3/2", "atom": "Ti7", "which_is": "surface Ti bonded to 5 O, and to F of the species", "atoms_like_it_with_itself": 2, "bond_lengths_ang": {"O": [1.82, 1.98, 1.99, 2.09, 2.11], "species F": [1.81]}, "height_over_the_clean_face's_outermost_heavy_atom_ang": -0.5, "binding_energy_eV": {"r²SCAN": 463.67, "HSE06": 463.96, "PBEsol": 463.25}, "shifts": [{"from": "the substrate's own line", "eV": {"r²SCAN": 0.27, "HSE06": 0.27, "PBEsol": 0.27}, "initial-state_part_in_r²SCAN_eV": -0.06, "final-state_part_in_r²SCAN_eV": 0.33}], "in_r²SCAN": {"bader_charge_without_and_with_the_hole_e": [2.35, 2.16], "range_of_the_like_atoms'_initial-state_shifts_from_this_one_eV": [0.0, 0.14], "correction_for_the_hole's_images_already_included_eV": 3.05}}], "agreement_of_the_functionals": {"shifts_whose_sign_they_agree_on": 5, "shifts_whose_sign_they_disagree_on": 0, "their_mean_span": "0.04 eV, or 1% of the shifts' mean size"}, "clean_face's_top_atoms'_binding_energies_in_r²SCAN_eV": ["O bonded to 2 Ti, 0.0 Å deep: 535.58", "Ti bonded to 5 O, 0.9 Å deep: 463.26", "O bonded to 3 Ti, 0.6 Å deep: 535.92", "Ti bonded to 6 O, 1.4 Å deep: 463.46", "O bonded to 3 Ti, 1.4 Å deep: 535.66", "O bonded to 3 Ti, 2.4 Å deep: 536.18"], "structure": {"about": "In Å, with z along the outward normal. The atoms with lines are numbered, and the rest of the species and the slab's nearest atoms follow.", "cell_ang": [[11.325, 0.0, 0.0], [0.0, 10.247, 0.0], [0.0, 0.0, 25.0]], "atoms": ["F1 0.00 0.00 0.00", "N2 0.75 -0.50 1.97", "F3 1.80 2.42 1.12", "F4 0.07 -2.17 1.13", "Ti5 0.01 -1.96 -0.81", "O6 1.83 -0.51 1.93", "Ti7 1.88 3.24 -0.49", "O 1.88 4.98 0.05", "O -0.01 -0.82 -2.29", "O -0.01 -3.72 -1.44", "O 1.91 -2.27 -0.75", "O -1.93 -2.31 -0.74", "O 3.80 2.80 -0.70", "Ti 0.01 1.10 -1.66", "O -0.05 2.85 -0.77", "O 1.88 4.27 -2.31", "O 1.87 1.39 -1.49", "O -1.91 1.36 -1.47", "O 3.73 -0.20 -0.06", "Ti 1.92 6.02 -1.45", "Ti -1.95 -4.16 -1.47", "Ti 3.75 0.99 -1.49"]}, "run_times": ["the ground state of a slab in VASP, in PBEsol and then r²SCAN and then HSE06, with its answer to a field (148 atoms): 3,917 s on 16 vCPUs (AMD EPYC).", "a core hole of a slab in VASP, in PBEsol and then r²SCAN and then HSE06, 7 runs (148 atoms): 2,312 to 4,442 s each on 16 vCPUs (AMD EPYC, Intel Xeon).", "a core hole of a slab in VASP, in r²SCAN and then HSE06, 2 runs (148 atoms): 2,526 to 4,455 s each on 16 vCPUs (AMD EPYC, Intel Xeon)."]}